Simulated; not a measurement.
{"step": "NH2* + O* → NH* + OH*", "face": "γ-TiAl(110)", "about": "Part of a network of reactions for the thermal atomic layer deposition of TiAl on itself. The slab was cut from the crystal at rev-vdW-DF2's lattice (a = 2.808, c = 4.064 Å), and is 8.4 Å thick, with its lowest 57% of atoms held and Al outermost. Its indices are those of the usual four-atom cell, whose a is √2 times that one. In rev-vdW-DF2 it had the lowest surface energy, by only 1 to 3%, of 8 endings of 5 low-index faces that aren't polar, each in its smallest cell, at chemical potentials midway between those of the film's equilibria with its two neighbouring solids. In rev-vdW-DF2's tests of this slab with Cl, CO and an adatom, a finer k-mesh than the energies' moved an energy of adsorption by up to 0.02 eV (1.3%), a wider cell (where the site was the same) by 0.02 eV (1.4%), and more held layers by 0.09 eV (6.0%), where the percentages are of those energies' mean size. The film is taken to be this form of the crystal, though it may grow in another, or be amorphous. The clean slab has no moment in rev-vdW-DF2, but r²SCAN+rVV10 has a magnetic state that is 5 meV an atom lower, which isn't used.", "method": "Plane-wave PAW DFT in our DFT code. rev-vdW-DF2 made the structures and vibrations, from starts that learned potentials proposed, and r²SCAN+rVV10, optB88-vdW and RPBE are single points on those structures. optB88-vdW is close kin to rev-vdW-DF2, so their agreement shows little, and RPBE has no dispersion, so it binds large fragments too weakly. A star marks what is adsorbed. Each fragment is alone in its cell on a clean face, where a film that grows is crowded and rough. Energies are electronic, with no zero-point energy unless they say so. The slab is Al48Ti36, with its lowest 48 atoms held, in a cell of 1.37 nm² by 22.5 Å, with a dipole correction. Its k-mesh is 2×2 shifted for structures and 3×3 for energies, which are extrapolated from a Gaussian smearing of 0.2 eV. Each energy had a search for lower electronic states. rev-vdW-DF2's also tested for a magnet, and the other methods have spin only where it found one. Wavenumbers are with the slab held still, so by the reduced mass the stretch of a bond to one of its atoms is too low, by up to about half where that atom is much the lighter. Reactants and products are each at their lowest found, and apart, from runs that aren't among those timed here. Atoms count as bonded within 1.22 times the sum of their covalent radii plus 0.1 Å, and hollows of different stacking aren't told apart.", "search": "The learned potential PET-MAD began 18 scans and 40 guesses with the bonds half made, and refined the lowest, which it also tried at 24 other places. Another learned potential climbed from 32 copies of the lowest tops. DFT tried 4 of the lowest paths, and a lower one may exist. Moves between sites and conformers are taken to be faster than the step. One calculator jumped between all these structures, which is the likely cause of any warning on its trajectory's energy.", "known_errors": ["Against 15 barriers of small molecules on Ru, Rh, Ir and NiAl, derived from measurements (three are those of functionals that match molecular beams, one of them RPBE), the mean absolute error was 0.41 eV (46% of the mean size) in rev-vdW-DF2, 0.50 (55%) in r²SCAN+rVV10, 0.35 (39%) in optB88-vdW and 0.16 (18%) in RPBE. On average rev-vdW-DF2 put the 7 from the gas 0.56 eV (77%) too low, the 5 splittings on the surface 0.29 eV (31%) too low and the 3 recombinations 0.28 eV (22%) too high. In rev-vdW-DF2, 29 differences between them of over 0.2 eV (0.87 on average) were 58% off, and 86% had the right sign. So rev-vdW-DF2 missed our pass mark (0.2 eV and 25%, with differences under 50% off and 85% right in sign). RPBE met it. Trends between faces are barely tested. No measured case had a halogen, a precursor or a large ligand, or was on Mo or a silicide.", "A random 162 steps were searched again on PET-MAD alone, about three times as hard and from another seed. In rev-vdW-DF2 its top was over 0.1 eV lower (about 14% of a typical barrier) in 24, and that much higher in 11. Only 10 of the lower ones were converged saddles that lead to the products, and those were at most 0.5 eV lower.", "As a test of the program alone, VASP made r²SCAN+rVV10 single points on the same structures for 1099 steps of smaller fragments without spin. Its barriers differed from our DFT code's by a mean 0.004 eV (0.6% of their mean size), and by at most 0.03."], "outcome": "The top is a saddle that was converged on DFT's forces, with a negative curvature along its mode. DFT relaxations from its two sides gave the structures before and after it. Those could stop at 0.05 eV/Å, so either may be a shelf and no true minimum.", "top_above_the_reactants_eV": {"rev-vdW-DF2": 1.02, "r²SCAN+rVV10": 1.08, "optB88-vdW": 1.04, "RPBE": 1.14, "range": "0.12 eV, 11% of their mean size (0.06 eV without RPBE)"}, "reaction_energy_eV": {"rev-vdW-DF2": 0.72, "r²SCAN+rVV10": 0.73, "optB88-vdW": 0.78, "RPBE": 0.71, "range": "0.07 eV, 10% of their mean size (0.06 eV without RPBE)", "signs": "agree"}, "rates": {"about": "By transition-state theory, at kT/h over the highest in free energy of the top and the two sides, with no tunnelling, diffusion or count of equivalent paths. Where two fragments meet, a constant is per site, and is to be multiplied by both coverages. The adsorbate's atoms vibrate harmonically on a rigid slab, with imaginary modes and those under 50 cm⁻¹ raised to that, which understates the entropy of what is loosely bound.", "°C": [200, 300, 400], "forward": {"rev-vdW-DF2_zero_point_change_to_the_top_eV": -0.1, "rev-vdW-DF2_prefactor_over_the_top_at_300_°C_per_s": "3.4e+12", "log10_rate_constant_per_s": {"rev-vdW-DF2": [2.6, 4.4, 5.6], "r²SCAN+rVV10": [2.1, 3.9, 5.2], "optB88-vdW": [2.5, 4.2, 5.5], "RPBE": [1.4, 3.4, 4.7], "range": [1.2, 1.0, 0.9], "range_without_RPBE": [0.5, 0.5, 0.4]}}, "backward": {"rev-vdW-DF2_zero_point_change_to_the_top_eV": -0.05, "rev-vdW-DF2_prefactor_over_the_top_at_300_°C_per_s": "2.0e+12", "log10_rate_constant_per_s": {"rev-vdW-DF2": [9.6, 10.1, 10.4], "r²SCAN+rVV10": [9.1, 9.7, 10.0], "optB88-vdW": [10.1, 10.5, 10.7], "RPBE": [8.2, 8.9, 9.4], "range": [1.9, 1.6, 1.3], "range_without_RPBE": [1.0, 0.8, 0.7]}}}, "in_rev-vdW-DF2": {"apart": {"NH2*": "N to 2 Al", "O*": "O to 2 Al and 2 Ti", "NH*": "N to 2 Al and 2 Ti", "OH*": "O to 2 Al"}, "along_the_path": {"before": {"eV_against_the_top_on_the_structures_mesh": -1.25, "parting_N1–H3_Å": 1.03, "forming_H3–O4_Å": 2.8, "bonded": "N to 2 Al; O to 2 Al and 2 Ti"}, "top": {"eV_against_the_top_on_the_structures_mesh": 0.0, "parting_N1–H3_Å": 1.55, "forming_H3–O4_Å": 1.06, "bonded": "N to 2 Al; O to 1 Al and 2 Ti"}, "after": {"eV_against_the_top_on_the_structures_mesh": -0.13, "parting_N1–H3_Å": 2.42, "forming_H3–O4_Å": 0.98, "bonded": "N to 2 Al and 1 Ti; O to 1 Al and 2 Ti"}}, "at_the_top": {"bonds_to_the_slab_Å": {"N1–Al(s)": [1.86, 1.92], "O4–Al(s)": [1.86], "O4–Ti(s)": [2.09, 2.16]}, "own_bonds_Å": {"N1–H2": 1.03, "H3–O4": 1.06}, "bader_charge_e": -2.44, "bader_charges_e": {"N1": -1.88, "H2": 0.35, "H3": 0.57, "O4": -1.49}, "work_function_eV": {"clean": 4.29, "with_it": 3.96}, "d_band_centre_of_the_bonded_atoms_when_clean_eV": 1.13, "largest_move_of_a_slab_atom_Å": 0.66, "wavenumbers_cm-1": "161 211 355 382 465 526 609 799 897 1095 2072 3355", "structure_Å": "N1 0.00 0.00 1.00; H2 0.16 0.18 2.00; H3 1.30 -0.82 0.78; O4 2.05 -1.36 0.25; Al(s) -1.04 -1.37 0.29; Al(s) -0.51 1.57 0.02; Ti(s) 1.60 -2.70 -1.28; Ti(s) 1.61 0.11 -1.27; Al(s) 3.90 -1.28 0.16"}}, "doubts": ["Some of these results are doubtful; see the notes after them."], "notes_on_the_results": {"doubts": ["On a rigid slab the saddle has no imaginary mode, so its lowest one is left out of the rates.", "The minimum just before the top, with the reactants side by side, lies 0.21 eV below them apart, so the barrier from there is that much higher."]}, "run_times": ["a search for a fragment's poses with the learned potential PET-MAD (87 atoms): 102 s on 16 vCPUs (AMD EPYC).", "a search for a step's saddles with the learned potential PET-MAD (88 atoms): 993 s on 16 vCPUs (Intel Xeon).", "rev-vdW-DF2 search for a saddle and its ends in our DFT code, with the learned potential PET-MAD choosing the steps, 2 runs (88 atoms): 594 to 2,435 s each on 16 vCPUs (Intel Xeon).", "rev-vdW-DF2 relaxation of a slab in our DFT code (84 atoms): 24 s on 16 vCPUs (AMD EPYC).", "rev-vdW-DF2 single point on a slab in our DFT code, with a search for lower electronic states, 3 runs (84 to 88 atoms): 16 to 269 s each on 16 vCPUs (AMD EPYC).", "r²SCAN+rVV10 single point on a slab in our DFT code, with a search for lower electronic states, 2 runs (84 to 88 atoms): 80 to 125 s each on 16 vCPUs (AMD EPYC).", "optB88-vdW single point on a slab in our DFT code, with a search for lower electronic states, 2 runs (84 to 88 atoms): 35 to 52 s each on 16 vCPUs (AMD EPYC).", "RPBE single point on a slab in our DFT code, with a search for lower electronic states, 2 runs (84 to 88 atoms): 23 to 30 s each on 16 vCPUs (AMD EPYC).", "searches for saddles and their ends with a learned potential, and not DFT (88 atoms): 13 s on one shared H100.", "rev-vdW-DF2 force constants of an adsorbate by finite differences in our DFT code (88 atoms): 374 s on 16 vCPUs (AMD EPYC)."]}